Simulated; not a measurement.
{"formula": "Ca5N2Se2", "space_group": "C2/m", "property": "band gap", "method": {"name": "HSE06, without phonons or spin–orbit coupling, but for the values that name the coupling", "program": "dft", "known_error": "In our tests on 150 semiconductors to which it gave 1 to 4 eV, HSE06 missed the measured gap by 0.3 eV on average, and was up to about 1 eV too narrow in ionic ones."}, "values": {"band_gap_eV": 2.1, "gap_type": "direct", "valence_top_at": "Γ", "conduction_bottom_at": "Γ", "least_direct_gap_eV": 2.1, "band_gap_with_spin_orbit_eV": 2.09}, "structure": {"cell": {"a": 13.306, "b": 4.734, "c": 7.576, "beta": 124.6}, "sites": [["Ca", "2a", 0, 0, 0], ["Ca", "4i", 0.1165, 0, 0.7258], ["Ca", "4i", 0.3483, 0, 0.6105], ["N", "4i", 0.115, 0, 0.4176], ["Se", "4i", 0.3763, 0, 0.0384]], "relaxed_in": "r²SCAN", "starting_structure": "a calculated one from the Alexandria database"}, "ground_state": {"method": "r²SCAN", "program": "dft", "energy_above_hull_meV_per_atom": 102, "band_gap_eV": 1.68, "magnetic_order": "none"}, "notes_on_the_results": {"notes": ["The gap with spin–orbit coupling is HSE06's, less the 0.01 eV that the coupling takes from the gap in r²SCAN on this structure."]}, "run_times": {"this_property": ["HSE06 single point with band energies (9 atoms, 45 k-points, bands at 4 k-points): 14 s on 16 vCPUs (Intel Xeon).", "r²SCAN+SOC single point with band energies (9 atoms, 45 k-points, with a search for the band edges over many further k-points): 20 s on 16 vCPUs (Intel Xeon).", "Together these used 9.1 vCPU-minutes.", "Of these, the runs added for a study of the band edges with spin–orbit coupling (methods run: r²SCAN+SOC) used 5.3 vCPU-minutes.", "A calculation may also rest on runs that weren't added for it."]}}